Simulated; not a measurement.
{"formula": "CaIrTeO6", "space_group": "P-31c", "property": "lattice thermal conductivity", "of": {"temperature_K": 300}, "method": {"name": "the phonons' Boltzmann equation with three-phonon, four-phonon and isotope scattering but none by spins, and wave-like tunnelling between branches, on forces from r²SCAN", "program": "The DFT code, phono3py 4.13 and FourPhonon 1.3, with our own scripts for the force constants", "known_error": "Our test against measurement left out runs that failed such a check."}, "notes": ["The crystal is taken as perfectly ordered, and any mixing of its elements on one kind of site, as in a solid solution, would usually lower the conductivity, and greatly if their masses differ widely.", "Wavevectors q are in the reciprocal axes of the conventional cell.", "The values leave out spin–orbit coupling.", "The remaining notes are on the crystal's structure and ground state.", "The magnetic orders were compared without spin–orbit coupling, which is strong on Ir, and can change which is lowest.", "r²SCAN can choose the wrong magnetic order, or give one to a crystal that really has none."], "caution": "Some of these results are doubtful; see the notes after them.", "structure": {"cell": {"a": 5.228, "c": 9.957}, "sites": [["Ca", "2b", 0, 0, 0], ["Ir", "2c", "1/3", "2/3", 0.25], ["Te", "2d", "2/3", "1/3", 0.25], ["O", "12i", 0.0069, 0.3674, 0.6434]], "relaxed_in": "r²SCAN", "starting_structure": "a calculated one from the Alexandria database"}, "values": {"conductivity_W_per_m_K": null}, "ground_state": {"method": "r²SCAN", "program": "dft", "energy_above_hull_meV_per_atom": 33, "magnetic_order": "antiferromagnetic", "kind_of_order_is_decided_in_this_method": false}, "notes_on_the_results": {"notes": ["The conductivity isn't settled, since the fitted force constants miss the cubic forces by 37.2%, where the limit is 25%. That is a failure of the fit, which in a magnet or a metal can come of the electrons changing their state as the atoms move.", "Its phonons' widths are on average 20.8% of their frequencies, counting none as over 100%, where we trust this perturbation theory only up to 8%. The solution itself came to 1.11 W/(m K), as a mean over directions. That and the figures below may be far off, and count as no values. In our tests, crystals that were too anharmonic mostly came out at 0.4 to 0.9 times their measured conductivities, but CuI at 4 times. The force constants were fitted to the forces in 78 randomly displaced supercells, with Born charges found by perturbation theory with PBEsol+U, on the crystal as relaxed in that, with a U of 2.5 eV on Ir.", "By direction, the solution came to 1.19 W/(m K) in the plane of a and b, and 0.96 along c.", "The forces are those of the antiferromagnetic state that was calculated, at 0 K. Its spins then have less symmetry than the crystal, so the fit averages the force constants over their domains, and misses the harmonic forces by 7.2%. Heat that the spins carry is left out, and so is their scattering of phonons. That scattering would lower the lattice's part, above all where the spins are disordered. In our test at 300 K, MnF₂, MnO and MnTe, and NiO and Fe₂O₃ with a U, came out at 0.7 to 1.4 times their measured conductivities, but Cr₂O₃ at 3.4 times.", "The heat capacity is 2.42 MJ/(m³ K). In displacements as large as classical thermal motion's, the cubic forces are 17% of the harmonic ones. The strongest bonds set that figure, which says little of a loosely held atom. Over all the modes, most of which carry little heat, the phonons' widths are on average 20.8% of their frequencies. Four-phonon collisions make 1% of the scattering of those that carry the heat.", "Half of the heat is carried by phonons below 51 cm⁻¹, and nine tenths below 259, in a spectrum that reaches 688 and whose widest gap runs from 453 to 507. Half is carried by free paths of over 4.8 nm, in modes that hold 0.69% of the heat capacity. Half is carried by phonons that are faster than 2.7 km/s, and half by those that live longer than 1.4 ps. These medians follow whichever modes still carry the heat, so more scattering can raise them.", "By frequency, in steps of 50 cm⁻¹ from zero, the shares of the heat are 47, 29, 4, 6, 4, 2, 3, 0 and 1%, with 4% above 450. By branch, counted from the lowest at each wavevector, the first 6 carry 10, 24, 27, 7, 6 and 4%, and the other 48 together 22%.", "These are the 8 modes with the largest shares of the heat on this mesh of 405 wavevectors, each with its number of equivalent wavevectors, its frequency, speed and lifetime, and their joint share: branch 3 at q = (0, 0, 1/5), ×2, 27 cm⁻¹, 3.9 km/s, 30 ps, 11.5%; branch 2 at q = (1/9, 0, 1/5), ×12, 27 cm⁻¹, 2.7 km/s, 5.8 ps, 6.0%; branch 2 at q = (1/9, 0, 0), ×6, 24 cm⁻¹, 2.9 km/s, 6.7 ps, 5.1%; branch 3 at q = (1/9, 0, 1/5), ×12, 54 cm⁻¹, 5.0 km/s, 1.1 ps, 3.7%; branch 1 at q = (0, 0, 1/5), ×2, 19 cm⁻¹, 2.8 km/s, 18 ps, 3.5%; branch 2 at q = (0, 0, 1/5), ×2, 19 cm⁻¹, 2.8 km/s, 18 ps, 3.5%; branch 3 at q = (1/9, 0, 0), ×6, 47 cm⁻¹, 5.7 km/s, 0.99 ps, 2.9%; branch 3 at q = (0, 0, 2/5), ×2, 51 cm⁻¹, 3.4 km/s, 11 ps, 2.5%. The modes nearest Γ also stand for the longer waves that the mesh misses, so their shares, and those of the lowest frequencies, depend on the mesh.", "It would be 1% higher without four-phonon scattering, the same with one isotope of each element, and the same by relaxation times, which treat every collision as resisting the flow. Tunnelling between modes gives 50% of it, or 0.56 W/(m K), which is left out of the shares of the heat above. Our own correction for the longest sound waves, which phono3py's mesh samples poorly, gives 8% of the conductivity. In grains of 100 nm, whose walls scatter every phonon, it is 1.03 W/(m K), or 93% as much. That includes 0.55 W/(m K) of tunnelling, which was calculated again with the walls' scattering added to the modes' widths. Of the heat in those grains, tunnelling aside, half is carried below 61 cm⁻¹ and nine tenths below 302, and the lowest three branches carry 54%. With tunnelling, the conductivity within such a grain is 1.16 W/(m K) along a, 1.16 along b and 0.76 along c. Tunnelling isn't calculated again for the mean values without four-phonon scattering and with one isotope of each element, but is held at 0.56 W/(m K).", "By the fitted force constants, the lowest optical mode at Γ is 64 cm⁻¹, moving the atoms mostly perpendicular to c, with 49% of its kinetic energy on Ir, 30% on Te and 21% on O; and the lowest mode of the waves that double the cell, at A, is 45 cm⁻¹, moving the atoms mostly perpendicular to c, with 45% of its kinetic energy on Ir, 29% on Te and 21% on O. A mode can be low because its atoms are heavy, so these shares needn't show which atom is held most loosely.", "At 300 K its phonons are strongly damped. Heat then also shifts their frequencies, which is left out, and can change the value by a third or more.", "A separate calculation of its harmonic spectrum, by frozen waves, found no imaginary mode at its own wavevectors.", "The remaining notes are on the crystal's structure and ground state.", "The magnetic order is undecided, since the lowest states are too close to rank with confidence.", "The gap depends on the order: in r²SCAN and on the same k-points, another state, with a net moment of 1.0 μB per formula unit, has a gap that is 0.12 eV narrower.", "A distortion to a lower symmetry strains the crystal by up to 1.3% and shifts atoms by up to 0.05 Å, which is averaged out in the structure that is given.", "Without a U, the gap in r²SCAN of a compound with moments on an open d shell can be several times too narrow."]}, "run_times": {"this_property": ["Drawing of randomly displaced supercells: 2 s on 4 vCPUs (AMD EPYC).", "r²SCAN single point, 82 runs (spin-polarised): from 48 s (54 atoms, 3×3×3 k-mesh) to 7.1 min (90 atoms, 30 k-points) on 16 vCPUs (AMD EPYC), summing to 3.2 h.", "PBEsol+U single point, 4 runs (18 atoms, spin-polarised): from 12 s (24 k-points, light settings) to 22 s (42 k-points) on 4 vCPUs (AMD EPYC), summing to 66 s.", "PBEsol+U single point (18 atoms, 192 k-points, spin-polarised): 23 s on 16 vCPUs (AMD EPYC).", "PBEsol+U search for the lowest filling of the orbitals, 2 runs (18 atoms, 12 k-points, spin-polarised, light settings): 9 to 34 s each on 4 vCPUs (AMD EPYC).", "PBEsol+U relaxation, 2 runs (18 atoms, spin-polarised): 27 s (180 k-points, 2 steps) and 39 s (108 k-points, 9 steps) on 16 vCPUs (AMD EPYC).", "PBEsol+U single point with band energies, 2 runs (18 atoms, 180 k-points, spin-polarised): 23 s (bands at 43 k-points) and 37 s (bands at 146 k-points) on 16 vCPUs (AMD EPYC).", "PBEsol+U DFPT permittivity and Born charges with their ground state (18 atoms, 180 k-points, further k-points of its own for the field's response, spin-polarised): 4.3 min on 16 vCPUs (AMD EPYC).", "phono3py and FourPhonon, phonon Boltzmann transport with three-phonon scattering and randomly sampled four-phonon processes, after a fit of force constants to given forces (18 atoms, 405 three-phonon q-points): 4.0 min on 16 vCPUs (AMD EPYC).", "Together these used 54 vCPU-hours."]}}